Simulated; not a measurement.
{"formula": "Ba3B2S6", "space_group": "C2/c", "property": "electric field gradients and quadrupole couplings", "method": {"name": "r²SCAN+rVV10", "program": "dft", "known_error": "In our tests on 74 crystals, 83 quadrupole couplings of various elements lay typically 10% from the measured ones, and within 25% four times in five, though small ones can be far off."}, "notes": ["The gradients are for atoms at rest. Vzz is the tensor's principal value of largest size. A coupling is the size of eQVzz/h, for the isotope's tabulated quadrupole moment Q (Stone, IAEA, INDC(NDS)-0833, 2021). A site's number counts its element's sites in the structure's order.", "The remaining notes are on the crystal's structure and ground state.", "The gap in r²SCAN+rVV10 is typically 20 to 30% too narrow, by our tests."], "caution": "Some of these results are doubtful; see the notes after them.", "structure": {"cell": {"a": 10.738, "b": 6.823, "c": 16.043, "beta": 100.79}, "sites": [["Ba", "4e", 0, 0.0179, 0.25], ["Ba", "8f", 0.1631, 0.4867, 0.5872], ["B", "8f", 0.1382, 0.3989, 0.8652], ["S", "8f", 0.0774, 0.2087, 0.9286], ["S", "8f", 0.1117, 0.3451, 0.3909], ["S", "8f", 0.2192, 0.316, 0.7818]], "relaxed_in": "r²SCAN+rVV10", "starting_structure": "a guess, made by putting other elements into another crystal's structure, and relaxing or resizing it with learned potentials"}, "values": {"sites": {"Ba1": {"Vzz_1e21_V_per_m2": 1.89, "asymmetry": 0.02, "isotope": "137Ba", "quadrupole_coupling_size_MHz": 10.8, "highest_NQR_line_MHz": 5.4}, "Ba2": {"Vzz_1e21_V_per_m2": -3.38, "asymmetry": 0.87, "isotope": "137Ba", "quadrupole_coupling_size_MHz": 19.3, "highest_NQR_line_MHz": 10.8}, "B": {"Vzz_1e21_V_per_m2": 2.49, "asymmetry": 0.06, "Vzz_axis": "at 90° to its shortest bond (to S)", "isotope": "11B", "quadrupole_coupling_size_MHz": 2.44, "highest_NQR_line_MHz": 1.22}, "S1": {"Vzz_1e21_V_per_m2": -8.23, "asymmetry": 0.98, "isotope": "33S", "quadrupole_coupling_size_MHz": 13.8, "highest_NQR_line_MHz": 7.92}, "S2": {"Vzz_1e21_V_per_m2": -8.53, "asymmetry": 0.95, "isotope": "33S", "quadrupole_coupling_size_MHz": 14.3, "highest_NQR_line_MHz": 8.16}, "S3": {"Vzz_1e21_V_per_m2": -9.5, "asymmetry": 0.75, "isotope": "33S", "quadrupole_coupling_size_MHz": 15.9, "highest_NQR_line_MHz": 8.69}}}, "ground_state": {"method": "r²SCAN+rVV10", "program": "dft", "energy_above_hull_meV_per_atom": 11, "magnetic_order": "none"}, "notes_on_the_results": {"notes": ["Among the atoms of B, Vzz lies along 2 different directions.", "By Löwdin's projections, B's p orbital along the axis of Vzz holds 0.61 electrons, and the two across it 0.84 each on average. These counts move charge from anions to cations, so they compare only between sites with like neighbours, and to about 0.03 electron. In our tests such counts followed large changes of a gradient, but not always those of about 10%.", "Where the asymmetry is near 1, Vzz's sign and axis say little."]}, "run_times": {"this_property": ["r²SCAN+rVV10 single point with electric field gradients (22 atoms, 72 k-points): 15 s on 16 vCPUs (AMD EPYC).", "r²SCAN+rVV10 single point (22 atoms, 72 k-points): 22 s on 16 vCPUs (AMD EPYC).", "Together these used 9.9 vCPU-minutes."]}}